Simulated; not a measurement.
{"fragment": "CH3CH(CH3)NH2", "formula": "C3H9N", "face": "θ-CuAl₂(001)", "about": "Part of a network of reactions for the thermal atomic layer deposition of CuAl2 on itself. The slab was cut from the crystal at rev-vdW-DF2's lattice (a = 6.044, c = 4.870 Å), and is 7.1 Å thick, with its lowest 55% of atoms held and Al outermost. In rev-vdW-DF2 it had the lowest surface energy of 29 endings of 9 low-index faces that aren't polar, each in its smallest cell, at chemical potentials midway between those of the film's equilibria with its two neighbouring solids. In rev-vdW-DF2's tests of this slab with Cl, CO and an adatom, a finer k-mesh than the energies' moved an energy of adsorption by up to 0.07 eV (5.8%), a wider cell (where the site was the same) by 0.02 eV (1.8%), and more held layers by 0.10 eV (8.0%), where the percentages are of those energies' mean size. The film is taken to be this form of the crystal, though it may grow in another, or be amorphous.", "method": "Plane-wave PAW DFT. rev-vdW-DF2 made the structures and vibrations, from starts that learned potentials proposed, and r²SCAN+rVV10, optB88-vdW and RPBE are single points on those structures. optB88-vdW is close kin to rev-vdW-DF2, so their agreement shows little, and RPBE has no dispersion, so it binds large fragments too weakly. A star marks what is adsorbed. Each fragment is alone in its cell on a clean face, where a film that grows is crowded and rough. Energies are electronic, with no zero-point energy unless they say so. The slab is Al64Cu24, with its lowest 48 atoms held, in a cell of 1.46 nm² by 25 Å, with a dipole correction. Its k-mesh is 3×3 for structures and 3×3 for energies, which are extrapolated from a Gaussian smearing of 0.2 eV. Each energy had a search for lower electronic states. rev-vdW-DF2's also tested for a magnet, and the other methods have spin only where it found one. Free molecules and solids were relaxed in rev-vdW-DF2 too, in cells and meshes of their own, and each method has one cutoff for them and the slab. Atoms count as bonded within 1.22 times the sum of their covalent radii plus 0.1 Å, and hollows of different stacking aren't told apart. Wavenumbers are with the slab held still, so by the reduced mass the stretch of a bond to one of its atoms is too low, by up to about half where that atom is much the lighter.", "search": "The learned potential PET-MAD relaxed 112 starts, which were made by docking it at random sites. It then tried 64 changes to the lowest. Another learned potential relaxed 144 more starts. DFT relaxed 5 of the proposed structures.", "known_errors": ["Against 9 binding energies of H, O and small molecules on Ru, Rh and Ir, derived from measurements, the mean absolute error was 0.33 eV (29% of the mean size) in rev-vdW-DF2, 0.49 (43%) in r²SCAN+rVV10, 0.33 (29%) in optB88-vdW and 0.29 (25%) in RPBE. In rev-vdW-DF2, all of them were too strong. RPBE's error is mostly that of NH₃ and two alkanes, which it binds too weakly or not at all. In rev-vdW-DF2, 7 differences between them of over 0.2 eV (0.61 on average) were 25% off, and 100% had the right sign. So rev-vdW-DF2 missed our pass mark (0.2 eV and 25%, with differences under 50% off and 85% right in sign). Trends between faces are barely tested. No measured case had a halogen, a precursor or a large ligand, or was on Mo or a compound.", "A random 75 early fragments were searched again, about three times as hard and from another seed. In rev-vdW-DF2 that found a state over 0.1 eV lower (3% of a mean formation energy) in 6 of them, by at most 0.8 eV. The larger ones among them had had about 50 to 65 starts on PET-MAD, where later ones have 112."], "adsorption_energy_eV": {"reaction": "CH3CH(CH3)NH2(g) → CH3CH(CH3)NH2*", "rev-vdW-DF2": -1.17, "r²SCAN+rVV10": -1.26, "optB88-vdW": -1.22, "RPBE": -0.53, "range": "0.73 eV, 70% of their mean size (0.09 eV without RPBE)", "signs": "agree"}, "formation_energy_eV": {"reaction": "3 CH4(g) + NH3(g) → CH3CH(CH3)NH2* + 3 H2(g)", "rev-vdW-DF2": 0.91, "r²SCAN+rVV10": 1.08, "optB88-vdW": 0.86, "RPBE": 2.03, "range": "1.17 eV, 96% of their mean size (0.22 eV without RPBE)", "signs": "agree"}, "desorption": {"about": "Whole, by detailed balance with an ideal gas, assuming that every collision sticks with no barrier, on 15 sites a nm². It may react sooner. The adsorbate's atoms vibrate harmonically on a rigid slab, with imaginary modes and those under 50 cm⁻¹ raised to that, which understates the entropy of what is loosely bound.", "°C": [200, 300, 400], "rev-vdW-DF2_zero_point_change_on_adsorbing_eV": 0.06, "free_energy_of_adsorption_at_10_Pa_eV": {"rev-vdW-DF2": [0.12, 0.38, 0.63], "r²SCAN+rVV10": [0.03, 0.29, 0.54], "optB88-vdW": [0.08, 0.33, 0.58], "RPBE": [0.77, 1.02, 1.27]}, "log10_rate_constant_per_s": {"rev-vdW-DF2": [5.4, 7.3, 8.7], "r²SCAN+rVV10": [4.4, 6.5, 8.0], "optB88-vdW": [4.8, 6.9, 8.3], "RPBE": [12.2, 12.9, 13.5], "range": [7.8, 6.4, 5.5], "range_without_RPBE": [1.0, 0.8, 0.7]}}, "in_rev-vdW-DF2": {"bonded": "N to 1 Al", "bonds_to_the_slab_Å": {"N11–Al(s)": [2.07]}, "own_bonds_Å": {"C1–C5": 1.52, "C5–C7": 1.52, "C5–N11": 1.5}, "bader_charge_e": -0.12, "bader_charges_e": {"C1": 0.02, "C5": 0.3, "C7": 0.01, "N11": -1.19}, "work_function_eV": {"clean": 4.06, "with_it": 3.36}, "largest_move_of_a_slab_atom_Å": 0.23, "wavenumbers_cm-1": "33 45 59 117 135 210 228 278 367 391 503 595 797 903 922 934 1027 1053 1145 1171 1216 1329 1348 1356 1374 1427 1432 1449 1451 1540 2911 2927 2935 2989 2999 3014 3020 3187 3334", "structure_Å": "C1 0.00 0.00 4.20; H2 -0.72 -0.58 4.80; H3 0.76 -0.70 3.81; H4 0.50 0.72 4.88; C5 -0.72 0.72 3.07; H6 -1.18 -0.02 2.40; C7 -1.78 1.69 3.57; H8 -1.34 2.45 4.23; H9 -2.28 2.21 2.73; H10 -2.55 1.14 4.14; N11 0.27 1.46 2.21; H12 1.15 0.91 2.15; H13 0.52 2.36 2.66; Al(s) -0.17 1.83 0.22"}, "run_times": ["a search for a fragment's poses with the learned potential PET-MAD (101 atoms): 624 s on 16 vCPUs (AMD EPYC).", "relaxations with a learned potential, and not DFT (101 atoms): 40 s on one shared H100.", "rev-vdW-DF2 relaxation of a slab, 6 runs (88 to 101 atoms): 45 to 533 s each on 16 vCPUs (AMD EPYC, Intel Xeon).", "rev-vdW-DF2 single point on a slab, with a search for lower electronic states, 3 runs (88 to 101 atoms): 29 to 243 s each on 16 vCPUs (AMD EPYC).", "r²SCAN+rVV10 single point on a slab, with a search for lower electronic states, 2 runs (88 to 101 atoms): 112 to 420 s each on 16 vCPUs (AMD EPYC, Intel Xeon).", "optB88-vdW single point on a slab, with a search for lower electronic states, 2 runs (88 to 101 atoms): 32 to 234 s each on 16 vCPUs (AMD EPYC, Intel Xeon).", "RPBE single point on a slab, with a search for lower electronic states, 2 runs (88 to 101 atoms): 34 to 38 s each on 16 vCPUs (AMD EPYC).", "rev-vdW-DF2 force constants of an adsorbate by finite differences in the DFT code, 3 runs (101 atoms): 998 to 2,054 s each on 16 vCPUs (AMD EPYC, Intel Xeon)."]}